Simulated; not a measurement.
{"formula": "Ba3Ag3In2", "space_group": "Cmcm", "property": "Bader charges", "method": {"name": "r²SCAN, with Bader's analysis of the density", "program": "our DFT code", "known_error": "In our tests on over 100 crystals, our DFT code's and VASP's mean charges of an element differed by 0.01 e in the median, and by about 0.3 e at most, in perchlorates, where our DFT code's match a calculation with all the electrons."}, "notes": ["Sites are numbered by element in the order of the structure's list, and are given only where an element's atoms differ by 0.05 e or more.", "A Bader charge is not an oxidation state: in a salt it's usually smaller, and in an alloy it also counts how the atoms share the space.", "Our own script averages the atoms' charges, and gives any maximum of the density on a bond between two like atoms of a non-metal or metalloid to those atoms.", "Electrons between the atoms, as in an electride, count as an atom's unless the density has a maximum there."], "structure": {"cell": {"a": 5.055, "b": 12.371, "c": 16.407}, "sites": [["Ba", "4c", 0, 0.1152, 0.25], ["Ba", "8f", 0, 0.4091, 0.1036], ["Ag", "4c", 0, 0.8078, 0.25], ["Ag", "8f", 0, 0.1154, 0.0362], ["In", "8f", 0, 0.2951, 0.5917]], "relaxed_in": "r²SCAN", "starting_structure": "a calculated one from the Alexandria database"}, "values": {"mean_charges_e": {"Ba": 1.14, "Ag": -0.87, "In": -0.39}, "charges_of_unlike_sites_e": {"Ag1": -1.1, "Ag2": -0.76}, "mean_basin_volumes_Å3": {"Ba": 31.8, "Ag": 32.8, "In": 31.3}}, "ground_state": {"method": "r²SCAN", "program": "our DFT code", "energy_above_hull_meV_per_atom": 73, "magnetic_order": "none"}, "run_times": {"this_property": ["Our DFT code, r²SCAN single point with Bader charges (16 atoms, 160 k-points): 41 s on 16 vCPUs (Intel Xeon)."]}}